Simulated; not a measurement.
{"formula": "BaC8", "space_group": "P6/mmm", "property": "plasma frequency and Fermi velocity", "method": {"name": "r²SCAN", "program": "The DFT code and BoltzTraP2 26.3.1", "known_error": "In our tests on 28 metals, its plasma frequencies missed the measured ones by 13% in the median and were mostly too high, most of all in the magnets Fe and FeSn, at 1.7 and 2.6 times the measured."}, "notes": ["BoltzTraP2 interpolated the bands from 400 irreducible k-points. The sums over the Fermi surface are at 300 K, without spin–orbit coupling. The plasma frequency is Drude's, unscreened. All electrons are taken to have one mean free path λ, which isn't calculated. Correlations that make electrons heavier are left out."], "caution": "The crystal's structure or ground state is in some doubt; see the notes after the results.", "values": {"plasma_frequency_eV": 4.74, "rms_fermi_velocity_1e5_m_per_s": 7.07, "resistivity_times_mean_free_path_1e-16_ohm_m2": 17.1, "lowest_plasma_frequency_eV": 1.6, "highest_plasma_frequency_eV": 5.7, "resistivity_times_mean_free_path_along_best_axis_1e-16_ohm_m2": 12.2, "resistivity_times_mean_free_path_along_worst_axis_1e-16_ohm_m2": 88.8}, "structure": {"cell": {"a": 4.97, "c": 5.267}, "sites": [["Ba", "1a", 0, 0, 0], ["C", "2d", "1/3", "2/3", 0.5], ["C", "6m", 0.1669, 0.3338, 0.5]], "relaxed_in": "r²SCAN", "starting_structure": "a calculated one, made by putting other elements into a structure from the Materials Project or the Crystallography Open Database and relaxing it with the learned potential PET-OMat"}, "ground_state": {"method": "r²SCAN", "program": "dft", "energy_above_hull_meV_per_atom": 8, "magnetic_order": "none"}, "notes_on_the_results": {"notes": ["The plasma frequency is 5.70 eV in the ab plane and 1.60 along c, with a root mean square of 4.74. On their own k-mesh, these sums have 0.22 states per eV and atom at the Fermi level.", "The resistivity times λ is 12.2 × 10⁻¹⁶ Ω m² in the ab plane and 88.8 along c, with a harmonic mean of 17.1.", "The remaining notes are on the crystal's structure and ground state.", "The crystal lies 8 meV per atom above another structure of this formula, one from OQMD in space group Fddd."]}, "run_times": {"this_property": ["r²SCAN single point with band energies, 2 runs (9 atoms, 8×8×8 k-mesh): 11 s (bands at 147 k-points) and 13 s (bands at 70 k-points) on 4 vCPUs (AMD EPYC).", "r²SCAN single point with band energies, 3 runs (9 atoms, 8×8×8 k-mesh): from 8 s to 9 s (both of those: bands at 320 k-points) on 16 vCPUs (AMD EPYC), summing to 25 s.", "BoltzTraP2, band interpolation and Boltzmann transport, 3 runs (9 atoms, 3 bands): from 5 s (70 irreducible k-points) to 6 s (400 irreducible k-points) on 4 vCPUs (AMD EPYC), summing to 16 s.", "Together these used 9.3 vCPU-minutes."]}}